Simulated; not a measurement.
{"material": "amorphous SiO₂/largely crystalline HfO₂ with an oxide layer of Zr, at 10.9×10¹⁴ cations/cm²", "family": "thinner and thicker dipole layers between amorphous silica and largely crystalline hafnia", "design": {"dopant": "Zr", "codopant": null, "share": 50, "cations": 12}, "added_cations_1e14_per_cm2": {"Zr": 10.88}, "method": "Learned potentials made this structure. NEP89 quenched the two films, and PET-MAD relaxed them, and then, with every mass set to 25 u, melted the middle of the stack at 5000 K, held it at 3200 K for 4.5 ps, cooled it to 1400 K in 9 ps and then to 100 K, and relaxed it. r²SCAN at 500 eV (PAW, Γ point, dipole correction) then relaxed it for up to 12 steps, towards 0.12 eV/Å. Atoms tagged 0 stayed where the potentials put them, and those tagged 2 moved as one body. The undoped stacks' and crystalline oxides' values were calculated beforehand in the DFT code, with the same PAW files. A threshold shift is the vacuum step of a blank, which is the same stack with a layer of HfO₂, less this stack's. The blank's layer has as many cations as this one. What HSE06 adds to the blank is taken from a blank with eight. No cell was tested for whether bonds still join the silica to the hafnia.", "check_against_measurements": "At this dose the method failed its check. With La, Al and Y, mean shifts from the blank were 0.37 V off, where predicting no shift gives 0.29, though the three came out in the measured order. From the stack with no layer, which wasn't the check's zero, they were 0.20 V off. The measured values were interpolated or scaled from other doses, and the other elements and quantities are unchecked at this one. No measured shift was compared for Zr.", "limits": "There is no silicon channel, gate metal or fixed charge, and the layer was put at the interface by hand. The potentials have no explicit long-range electrostatics. PET-MAD's energies favour large dipoles more than r²SCAN's do, so it probably exaggerates differences between layers. The slab's free faces can set its gap. The melt's height is fixed by an assumed volume for each oxide, which the added thickness mostly repeats.", "note": "This is one small glass. Its step scatters from glass to glass by 0.6 to 1.2 V, depending on the layer, so only the mean of many is a prediction. A state's shares are as the DFT code divides it among the atoms, and another division would give other shares.", "zero_of_the_shifts": "The blank only adds HfO₂ to HfO₂, which should shift nothing, yet its vacuum step lies 0.41 ± 0.05 V from that of the stack with no layer, for an unknown cause. So the zero of these shifts is unsure by about that much, and those from the blank were mostly more negative than the measured ones. This layer's mean shift is negative from the blank and positive from the stack with no layer, so the calculation doesn't show which way it moves a threshold.", "threshold_shift_of_all_cells_V": {"mean": -0.118, "standard_error": 0.066, "cells": 128, "mean_from_the_stack_with_no_layer": 0.292}, "r2SCAN": {"vacuum_step_hafnia_less_silica_eV": -1.298, "slab_gap_eV": 3.766, "highest_filled_state_shares": {"Si": 0.0, "O": 0.94, "Hf": 0.05, "Zr": 0.0}, "lowest_empty_state_shares": {"Si": 0.01, "O": 0.35, "Hf": 0.14, "Zr": 0.51}, "threshold_shift_V": -0.017, "largest_force_left_eV_per_angstrom": 0.101, "dopants": {"Zr": {"effective_coordination_number": 5.24, "oxygen_bond_angstrom": 2.089, "share_of_its_oxygens_on_Si": 0.33, "share_of_its_oxygens_on_Hf": 0.55}}, "Si_O_Si_bridges": 41, "oxygens_on_one_Si": 14, "O_O_bonds": 0}, "structure_from_the_learned_potentials": {"cell_angstrom": [10.5, 10.5, 31.0], "elements": "Si Si Si Si O Si O O O O O O O O Si O Si O O O O Si Si O Si O Si Si O Si O Si O O Si O O Si Si O Si O O O Si O Si O O O O O O O O Si O O O Si O O O O O O Si O O O Si O O O O Hf Hf Hf O O Hf O Hf O Hf O O Hf O O Hf Hf O O Hf Hf O O Hf Hf O O O O Hf O O Hf O Hf O O Hf O O O O O O O Hf O O O O Hf Hf O O O O O Hf Hf O O O O O O O O Hf Hf Zr O Zr O O Zr O Zr O O O O O Zr O O O Zr Zr O Zr O O O O O Zr O Zr O O O Zr O O Zr", "tags": "101101010100101010011001100100000010100100011100110111110010110101011110122222222111122111122121111111221112212121212212111211212211122212122222111111111111111111111111111111111111", "positions_angstrom": [[5.043, 10.368, 14.191], [0.029, 0.477, 6.471], [5.158, 1.054, 11.293], [1.364, 1.07, 10.102], [0.359, 4.674, 5.832], [9.498, 2.69, 11.182], [9.82, 3.483, 7.854], [6.726, 0.834, 11.503], [0.684, 6.24, 8.042], [3.651, 0.074, 14.99], [0.181, 1.954, 5.82], [3.672, 9.9, 8.123], [0.147, 7.528, 10.289], [10.15, 7.222, 5.843], [4.496, 3.858, 9.767], [7.643, 7.976, 5.921], [10.348, 6.145, 9.424], [6.54, 6.491, 7.719], [8.519, 3.264, 5.551], [2.691, 8.575, 10.095], [9.278, 0.491, 15.027], [5.299, 6.483, 8.731], [2.772, 0.63, 7.522], [4.535, 0.673, 12.818], [8.121, 0.044, 11.651], [7.267, 3.893, 7.773], [9.726, 9.904, 8.992], [1.938, 5.004, 11.11], [4.418, 3.445, 8.222], [9.18, 8.419, 6.348], [9.658, 9.838, 5.672], [4.358, 3.107, 6.652], [4.987, 6.878, 5.64], [2.139, 1.494, 8.75], [2.288, 4.582, 14.008], [1.559, 10.446, 6.68], [3.406, 3.621, 14.672], [0.732, 6.16, 6.412], [6.57, 6.749, 6.131], [5.15, 7.959, 9.399], [3.713, 6.039, 6.303], [9.44, 8.628, 7.966], [3.912, 6.239, 7.907], [4.911, 2.565, 10.716], [4.052, 9.156, 9.5], [2.222, 6.547, 11.493], [8.556, 4.02, 8.728], [9.779, 0.637, 7.916], [4.692, 10.342, 10.372], [9.562, 8.769, 15.972], [2.232, 6.563, 5.91], [0.302, 2.242, 10.369], [5.425, 5.231, 9.807], [0.297, 0.43, 17.278], [8.39, 3.154, 10.088], [10.425, 10.152, 15.863], [7.074, 5.351, 5.48], [8.817, 5.601, 9.051], [9.682, 3.696, 12.407], [9.993, 3.36, 6.243], [0.508, 4.972, 10.344], [2.319, 0.894, 11.368], [3.708, 4.437, 5.955], [0.611, 10.13, 9.81], [3.584, 1.677, 6.563], [2.053, 4.173, 12.474], [7.146, 3.866, 6.149], [3.014, 4.326, 10.146], [1.439, 8.949, 12.385], [8.579, 9.992, 10.173], [1.559, 7.981, 11.084], [5.812, 2.971, 5.918], [0.626, 2.873, 21.431], [0.782, 6.672, 25.467], [7.785, 6.672, 25.46], [4.285, 0.053, 23.989], [6.034, 2.718, 25.09], [7.784, 0.055, 23.991], [6.034, 4.188, 23.697], [9.536, 6.717, 23.504], [9.533, 2.717, 25.096], [7.778, 0.611, 17.752], [4.402, 9.6, 19.924], [7.836, 3.297, 18.035], [0.808, 4.459, 20.211], [6.035, 6.716, 23.504], [9.535, 4.188, 23.706], [6.016, 1.816, 21.418], [4.572, 0.054, 17.838], [4.189, 5.58, 21.815], [0.742, 9.709, 19.514], [7.785, 5.303, 23.987], [7.78, 3.865, 25.517], [0.254, 3.472, 18.368], [0.784, 5.305, 23.992], [0.268, 4.666, 16.657], [2.564, 0.276, 19.693], [1.386, 8.267, 20.596], [3.769, 3.728, 16.593], [2.542, 1.67, 21.322], [7.495, 6.061, 18.158], [9.003, 5.57, 16.113], [2.531, 1.469, 23.507], [2.533, 9.441, 23.706], [9.549, 1.644, 21.51], [0.786, 0.333, 21.737], [1.091, 5.573, 21.877], [0.782, 0.055, 23.993], [6.036, 1.465, 23.507], [6.143, 7.052, 21.489], [2.53, 6.719, 23.509], [9.723, 2.917, 16.138], [4.284, 5.304, 23.988], [4.318, 2.892, 21.677], [4.286, 6.67, 25.462], [4.367, 8.208, 21.473], [9.533, 9.44, 23.701], [4.285, 3.863, 25.515], [4.268, 0.368, 21.709], [6.035, 9.437, 23.7], [7.629, 4.609, 19.926], [6.234, 8.476, 19.295], [7.404, 5.414, 21.797], [0.784, 1.423, 25.467], [9.639, 0.702, 19.709], [2.58, 6.953, 21.458], [2.534, 2.717, 25.093], [9.37, 8.677, 18.953], [7.783, 9.114, 25.517], [0.781, 9.115, 25.518], [5.834, 5.828, 19.884], [6.091, 0.426, 19.918], [4.203, 4.37, 20.142], [2.533, 7.968, 25.094], [4.285, 9.112, 25.516], [0.784, 3.865, 25.52], [3.891, 7.786, 19.012], [7.784, 1.422, 25.466], [7.118, 8.06, 16.349], [4.283, 1.421, 25.462], [2.534, 4.19, 23.704], [9.533, 1.468, 23.51], [6.034, 7.966, 25.09], [9.533, 7.966, 25.09], [2.734, 0.152, 16.899], [7.836, 0.376, 21.821], [9.41, 1.954, 17.892], [9.095, 1.318, 12.076], [2.789, 2.098, 17.087], [7.845, 9.592, 20.042], [7.901, 2.808, 20.991], [8.908, 7.308, 17.379], [3.0, 6.08, 14.133], [2.577, 3.185, 19.9], [3.981, 7.515, 16.531], [7.688, 8.265, 21.424], [5.704, 3.004, 19.576], [7.365, 4.222, 16.09], [0.801, 4.339, 14.687], [1.375, 9.917, 15.235], [1.795, 8.958, 17.879], [4.622, 6.956, 14.801], [9.733, 2.599, 14.076], [6.351, 0.388, 14.965], [5.613, 6.913, 17.986], [5.637, 2.907, 16.599], [7.781, 3.296, 14.507], [2.241, 5.15, 16.761], [0.938, 1.569, 13.723], [4.406, 5.125, 18.052], [6.076, 1.539, 18.016], [5.32, 8.746, 13.986], [7.757, 9.469, 14.913], [8.046, 9.49, 12.894], [2.412, 5.759, 19.704], [9.472, 5.117, 19.941], [2.14, 0.172, 13.244], [0.331, 6.528, 17.689], [5.789, 5.587, 15.653], [2.4, 6.917, 17.911]]}, "structure_after_r2SCAN": {"cell_angstrom": [10.5, 10.5, 31.0], "elements": "Si Si Si Si O Si O O O O O O O O Si O Si O O O O Si Si O Si O Si Si O Si O Si O O Si O O Si Si O Si O O O Si O Si O O O O O O O O Si O O O Si O O O O O O Si O O O Si O O O O Hf Hf Hf O O Hf O Hf O Hf O O Hf O O Hf Hf O O Hf Hf O O Hf Hf O O O O Hf O O Hf O Hf O O Hf O O O O O O O Hf O O O O Hf Hf O O O O O Hf Hf O O O O O O O O Hf Hf Zr O Zr O O Zr O Zr O O O O O Zr O O O Zr Zr O Zr O O O O O Zr O Zr O O O Zr O O Zr", "tags": "101101010100101010011001100100000010100100011100110111110010110101011110122222222111122111122121111111221112212121212212111211212211122212122222111111111111111111111111111111111111", "positions_angstrom": [[4.956, 10.382, 14.171], [0.029, 0.477, 6.471], [5.128, 1.068, 11.281], [1.35, 1.072, 10.094], [0.359, 4.674, 5.832], [9.466, 2.666, 11.15], [9.82, 3.483, 7.854], [6.704, 0.859, 11.443], [0.684, 6.24, 8.042], [3.548, 0.071, 14.944], [0.181, 1.954, 5.82], [3.672, 9.9, 8.123], [0.127, 7.53, 10.274], [10.15, 7.222, 5.843], [4.486, 3.871, 9.758], [7.643, 7.976, 5.921], [10.338, 6.149, 9.412], [6.54, 6.491, 7.719], [8.519, 3.264, 5.551], [2.682, 8.558, 10.089], [9.145, 0.453, 14.959], [5.299, 6.483, 8.731], [2.772, 0.63, 7.522], [4.514, 0.709, 12.806], [8.073, 0.032, 11.61], [7.267, 3.893, 7.773], [9.726, 9.904, 8.992], [1.909, 4.997, 11.072], [4.418, 3.445, 8.222], [9.18, 8.419, 6.348], [9.658, 9.838, 5.672], [4.358, 3.107, 6.652], [4.987, 6.878, 5.64], [2.139, 1.494, 8.75], [2.165, 4.53, 13.938], [1.559, 10.446, 6.68], [3.261, 3.552, 14.61], [0.732, 6.16, 6.412], [6.57, 6.749, 6.131], [5.147, 7.959, 9.402], [3.713, 6.039, 6.303], [9.44, 8.628, 7.966], [3.912, 6.239, 7.907], [4.881, 2.581, 10.713], [4.039, 9.151, 9.501], [2.189, 6.534, 11.479], [8.556, 4.02, 8.728], [9.779, 0.637, 7.916], [4.66, 10.334, 10.388], [9.431, 8.719, 15.883], [2.232, 6.563, 5.91], [0.278, 2.235, 10.347], [5.43, 5.234, 9.81], [0.146, 0.393, 17.19], [8.36, 3.133, 10.063], [10.292, 10.106, 15.776], [7.074, 5.351, 5.48], [8.817, 5.601, 9.051], [9.609, 3.678, 12.368], [9.993, 3.36, 6.243], [0.484, 4.962, 10.311], [2.296, 0.902, 11.363], [3.708, 4.437, 5.955], [0.604, 10.129, 9.81], [3.584, 1.677, 6.563], [1.971, 4.115, 12.402], [7.146, 3.866, 6.149], [3.009, 4.356, 10.115], [1.399, 8.941, 12.364], [8.558, 9.981, 10.145], [1.537, 7.974, 11.07], [5.812, 2.971, 5.918], [0.46, 2.917, 21.298], [0.624, 6.723, 25.338], [7.628, 6.723, 25.331], [4.127, 0.104, 23.861], [5.876, 2.768, 24.961], [7.627, 0.106, 23.862], [5.877, 4.239, 23.568], [9.379, 6.768, 23.376], [9.376, 2.768, 24.968], [7.645, 0.582, 17.683], [4.25, 9.632, 19.792], [7.681, 3.253, 17.922], [0.654, 4.506, 20.094], [5.878, 6.767, 23.376], [9.378, 4.239, 23.577], [5.86, 1.854, 21.293], [4.434, 0.072, 17.734], [4.043, 5.617, 21.696], [0.585, 9.709, 19.406], [7.627, 5.354, 23.858], [7.623, 3.916, 25.388], [0.096, 3.464, 18.286], [0.627, 5.356, 23.864], [0.137, 4.645, 16.561], [2.406, 0.302, 19.548], [1.233, 8.294, 20.505], [3.613, 3.701, 16.521], [2.381, 1.702, 21.189], [7.337, 6.028, 18.034], [8.874, 5.544, 16.036], [2.374, 1.519, 23.379], [2.376, 9.492, 23.577], [9.39, 1.682, 21.388], [0.64, 0.378, 21.615], [0.934, 5.611, 21.746], [0.625, 0.106, 23.864], [5.879, 1.516, 23.378], [5.978, 7.09, 21.366], [2.373, 6.77, 23.38], [9.622, 2.884, 16.054], [4.127, 5.355, 23.86], [4.166, 2.934, 21.556], [4.128, 6.721, 25.334], [4.21, 8.244, 21.333], [9.376, 9.49, 23.572], [4.128, 3.914, 25.387], [4.105, 0.411, 21.575], [5.878, 9.488, 23.572], [7.471, 4.645, 19.808], [6.087, 8.526, 19.143], [7.249, 5.454, 21.66], [0.626, 1.474, 25.339], [9.496, 0.708, 19.6], [2.434, 6.984, 21.342], [2.377, 2.768, 24.964], [9.223, 8.669, 18.853], [7.625, 9.165, 25.389], [0.624, 9.166, 25.389], [5.674, 5.876, 19.76], [5.936, 0.458, 19.803], [4.056, 4.404, 20.022], [2.376, 8.018, 24.965], [4.127, 9.163, 25.388], [0.627, 3.916, 25.391], [3.755, 7.818, 18.869], [7.627, 1.473, 25.338], [6.976, 8.04, 16.296], [4.126, 1.472, 25.333], [2.377, 4.241, 23.575], [9.376, 1.519, 23.382], [5.877, 8.017, 24.961], [9.376, 8.017, 24.962], [2.584, 0.145, 16.841], [7.684, 0.416, 21.692], [9.278, 1.94, 17.801], [9.063, 1.291, 12.036], [2.61, 2.093, 17.005], [7.69, 9.628, 19.909], [7.752, 2.843, 20.871], [8.791, 7.267, 17.312], [2.883, 6.019, 14.063], [2.427, 3.222, 19.781], [3.862, 7.478, 16.392], [7.51, 8.308, 21.292], [5.557, 3.033, 19.459], [7.215, 4.217, 15.985], [0.673, 4.319, 14.598], [1.253, 9.88, 15.166], [1.65, 8.944, 17.786], [4.512, 6.928, 14.661], [9.614, 2.558, 14.017], [6.258, 0.38, 14.974], [5.479, 6.953, 17.861], [5.491, 2.913, 16.49], [7.659, 3.27, 14.426], [2.102, 5.127, 16.663], [0.834, 1.547, 13.691], [4.273, 5.137, 17.927], [5.96, 1.546, 17.902], [5.251, 8.773, 13.942], [7.622, 9.418, 14.854], [7.964, 9.472, 12.835], [2.278, 5.789, 19.588], [9.313, 5.151, 19.789], [2.067, 0.177, 13.223], [0.211, 6.508, 17.598], [5.692, 5.586, 15.489], [2.281, 6.912, 17.781]]}, "run_times": ["melt and quench of 2 cells with the learned potential PET-MAD, 64 runs (180 atoms): 3,702 to 5,894 s each on 4 vCPUs (AMD EPYC, Intel Xeon).", "r²SCAN relaxation, 128 runs (180 atoms): 91 to 1,520 s each on 16 vCPUs (AMD EPYC, Intel Xeon).", "HSE06 single point, 4 runs (180 atoms): 464 to 622 s each on 16 vCPUs (AMD EPYC)."]}